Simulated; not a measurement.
{"material": "amorphous Si₀.₆Hf₀.₄O₂ on monolayer WS₂", "family": "amorphous insulators on monolayer channels", "design": {"channel": "WS2", "host": "Si", "guest": "Hf", "share": 0.4, "nitrogen": 0}, "what": "one periodic stack of amorphous Si₀.₆Hf₀.₄O₂ and monolayer WS₂, with two interfaces", "formula": "Hf16W12H8O84S24Si24", "method": "A stack is periodic, with one perfect trigonal prismatic sheet of 12 formula units between the two faces of a film of the insulator. The film was melted and quenched alone by the learned potential PET-MAD, with every mass set to 25 u, and four hydrogens on each face, which extra anions balance (two H₂O in an oxide). Restraints kept it within 21 Å, the anions apart, and each hydrogen on an anion near its face. That potential, with D3's dispersion, laid the sheet on the film and set the stack's height. Then r²SCAN+rVV10 relaxed its atoms for up to about eight steps at Γ, and r²SCAN at one other k-point lined up the sheet and the film's middle by the potentials at their atoms. The insulator's edges are medians over 6 cells of the glass alone, which PET-MAD quenched and r²SCAN relaxed. They are from PBE0 with 1/ε∞ of exact exchange, in one snapshot of PET-MAD's zero-point and 300 K vibrations. The sheet is cut from the 2H crystal, as r²SCAN+rVV10 relaxes that. Its edges are the free sheet's in HSE06, each moved as spin–orbit coupling moves r²SCAN's. The code is our DFT code, but for the crystal, the spin–orbit shifts and the glass's ε∞, which are VASP's.", "check_against_measurements": {"summary": "This method failed its check, against 20 barriers for holes by photoemission on MoS₂ and WS₂ of one or more layers. A change of insulator was 1.31 eV off (root mean square), where 0.5 was allowed and predicting no change gives 1.28. The values were 1.0 eV off, and the worst, one each of TiO₂ and ZnO, 2.5 eV. Three changes of channel on silica were 0.95 eV off, against 0.57. Six conduction edges by internal photoemission were from 0.4 eV too low to 1.4 eV too high. These figures are from before hydrogen was tethered to the anions in the melt. The channel's gap, which the barrier for electrons subtracts, is unchecked, as are the density, the permittivity and the bonds.", "properties": {}}, "caveats": ["The barriers rest on the dipoles of the film's faces, which the potential and the assumed amount of hydrogen set, and the standard errors leave that out. The potential feels no long-range field, and nothing keeps a film unpolarised. So a stack's barriers are for the film's middle, between faces whose own can differ by 2 eV. An insulator that is grown on a sheet may meet it quite differently, and its screening of the sheet's gap isn't included.", "A stack has a gap if r²SCAN gives it over 0.3 eV at its one k-point. The others are averaged in, and the mean is unsound if they are the majority.", "By our own rule, a cell is partly crystallised if its cations' strongest Bragg peak is over half a perfect crystal's. Glassy ones have 0.15 to 0.4 of it, and some lie between.", "The hybrid's gaps of these glasses can miss those of real films by about 2 eV either way. Silica's is 9.9 eV against a measured 8.9 (Afanas'ev and Stesmans, 2000).", "The quick quench leaves defects in some films, such as molecules of water, or silicon with under four anions."], "against_photoemission": "This very pair wasn't compared. In the check's SiO₂ on monolayer WS₂, the barrier for holes is 0.97 eV above one group's measured value. In the check's SiO₂ on multilayer WS₂, the insulator's conduction edge over the channel's valence edge is 0.59 eV above one group's measured value, and the barrier for holes is 0.85 eV above one group's measured value. This design may miss by another amount.", "this_stack": {"electron_barrier_ev": 2.956, "hole_barrier_ev": 2.935, "r2scan_gap_at_one_k_point_ev": 2.494}, "mean_of_all_stacks": {"electron_barrier_ev": 1.982, "hole_barrier_ev": 3.908, "percent_with_a_gap": 100.0}, "partly_crystallised": false, "strongest_bragg_peak_of_the_cations": 0.218, "closest_pair_across_without_hydrogen": {"atoms": "S–O", "angstrom": 3.08}, "hydrogens_on_no_anion": 0, "oxygens_with_two_or_more_hydrogens": 0, "silicons_with_under_four_anions": 0, "quench_ps": 14.1, "structure_from_learned_potential": {"lattice_angstrom": [[10.97, 0.0, 0.0], [-5.485, 9.5, 0.0], [0.0, 0.0, 26.664]], "sites_fractional": [["W", 0.1572, 0.6517, 0.0476], ["S", 0.8239, 0.3184, 0.9883], ["S", 0.8238, 0.3201, 0.1056], ["W", 0.3243, 0.9861, 0.0473], ["S", 0.9918, 0.6527, 0.9883], ["S", 0.9895, 0.6519, 0.1053], ["W", 0.1571, 0.1523, 0.0471], ["S", 0.8235, 0.8189, 0.9884], ["S", 0.8241, 0.8188, 0.1058], ["W", 0.3226, 0.4843, 0.0479], ["S", 0.9905, 0.1523, 0.9885], ["S", 0.9907, 0.1525, 0.1058], ["W", 0.4913, 0.8192, 0.0481], ["S", 0.1575, 0.4855, 0.9891], ["S", 0.1563, 0.4858, 0.1063], ["W", 0.489, 0.3173, 0.0465], ["S", 0.1584, 0.986, 0.9884], ["S", 0.1572, 0.9857, 0.1055], ["W", 0.6579, 0.653, 0.0472], ["S", 0.3234, 0.3192, 0.9885], ["S", 0.3241, 0.318, 0.1058], ["W", 0.8239, 0.9855, 0.0473], ["S", 0.4896, 0.6511, 0.9903], ["S", 0.4912, 0.6521, 0.1063], ["W", 0.6576, 0.1521, 0.0472], ["S", 0.3252, 0.8189, 0.9895], ["S", 0.3235, 0.8194, 0.106], ["W", 0.8243, 0.485, 0.0465], ["S", 0.4908, 0.1513, 0.9885], ["S", 0.4907, 0.1529, 0.1056], ["W", 0.9905, 0.8193, 0.0469], ["S", 0.6568, 0.4858, 0.9883], ["S", 0.6559, 0.4839, 0.1038], ["W", 0.9902, 0.3187, 0.0473], ["S", 0.6564, 0.9844, 0.9889], ["S", 0.658, 0.9862, 0.1062], ["Si", 0.2368, 0.0258, 0.3874], ["Si", 0.0539, 0.1261, 0.5549], ["Si", 0.472, 0.881, 0.7302], ["Si", 0.2994, 0.0249, 0.7376], ["O", 0.9787, 0.1595, 0.4533], ["O", 0.7033, 0.0923, 0.5052], ["O", 0.5771, 0.3402, 0.7933], ["O", 0.8311, 0.1517, 0.3512], ["Hf", 0.2146, 0.5858, 0.6951], ["Hf", 0.1216, 0.587, 0.5715], ["Hf", 0.9461, 0.728, 0.7486], ["O", 0.4905, 0.6843, 0.4103], ["O", 0.3385, 0.1418, 0.6956], ["Si", 0.7685, 0.7977, 0.6524], ["O", 0.591, 0.1771, 0.3134], ["O", 0.6379, 0.3742, 0.3831], ["O", 0.608, 0.2163, 0.575], ["Si", 0.3733, 0.8639, 0.5966], ["Si", 0.4793, 0.522, 0.6696], ["O", 0.62, 0.5706, 0.4721], ["O", 0.1221, 0.9449, 0.344], ["O", 0.1464, 0.1829, 0.6066], ["O", 0.5081, 0.4883, 0.8605], ["Si", 0.4925, 0.1991, 0.5295], ["O", 0.8579, 0.9161, 0.334], ["O", 0.0198, 0.4222, 0.8331], ["O", 0.9103, 0.8766, 0.4331], ["O", 0.3216, 0.4915, 0.6536], ["O", 0.8485, 0.3368, 0.7481], ["O", 0.1674, 0.2656, 0.5206], ["Si", 0.6883, 0.4873, 0.4965], ["O", 0.1656, 0.0052, 0.8521], ["O", 0.0495, 0.4752, 0.6377], ["O", 0.7745, 0.5289, 0.7512], ["O", 0.0425, 0.6232, 0.7129], ["Si", 0.0218, 0.033, 0.4573], ["O", 0.4452, 0.4462, 0.3709], ["Si", 0.9711, 0.5501, 0.4412], ["O", 0.6307, 0.4861, 0.2996], ["O", 0.6189, 0.911, 0.3135], ["O", 0.763, 0.5666, 0.2094], ["O", 0.7749, 0.9471, 0.6475], ["O", 0.8416, 0.5294, 0.4756], ["O", 0.4738, 0.403, 0.6309], ["Hf", 0.4892, 0.7359, 0.281], ["O", 0.3906, 0.7614, 0.2263], ["O", 0.0333, 0.0009, 0.5171], ["O", 0.3875, 0.0018, 0.6219], ["O", 0.3351, 0.9035, 0.7224], ["Si", 0.5548, 0.2059, 0.3696], ["O", 0.9787, 0.6188, 0.8164], ["O", 0.2584, 0.7999, 0.5502], ["Hf", 0.8053, 0.2174, 0.5665], ["O", 0.1836, 0.6657, 0.886], ["O", 0.2421, 0.4581, 0.4205], ["O", 0.4764, 0.8516, 0.4767], ["O", 0.5219, 0.9083, 0.7882], ["O", 0.4201, 0.225, 0.8746], ["Hf", 0.8179, 0.404, 0.8144], ["O", 0.8699, 0.1105, 0.7246], ["O", 0.3514, 0.595, 0.3278], ["O", 0.7899, 0.2012, 0.8261], ["O", 0.2552, 0.9037, 0.4139], ["O", 0.7164, 0.65, 0.3782], ["O", 0.9193, 0.8358, 0.8055], ["O", 0.583, 0.3193, 0.4893], ["Si", 0.6061, 0.4897, 0.3599], ["Si", 0.1075, 0.5923, 0.8316], ["Si", 0.7622, 0.0663, 0.6792], ["O", 0.3757, 0.0858, 0.7908], ["O", 0.9833, 0.6512, 0.5702], ["O", 0.1264, 0.4094, 0.7353], ["O", 0.1698, 0.0887, 0.4283], ["Hf", 0.4037, 0.8145, 0.8452], ["Si", 0.3753, 0.5438, 0.3828], ["O", 0.5166, 0.7538, 0.8812], ["Hf", 0.9324, 0.7938, 0.3638], ["O", 0.7198, 0.9517, 0.4085], ["O", 0.6211, 0.3138, 0.6935], ["O", 0.3877, 0.1505, 0.3699], ["Si", 0.3349, 0.0692, 0.8498], ["O", 0.1296, 0.9475, 0.7535], ["O", 0.7036, 0.404, 0.874], ["Hf", 0.2997, 0.3665, 0.5839], ["O", 0.9787, 0.6462, 0.3944], ["Hf", 0.7965, 0.1647, 0.4243], ["O", 0.9456, 0.3856, 0.4338], ["Hf", 0.4712, 0.2073, 0.6368], ["O", 0.4007, 0.0484, 0.5044], ["Hf", 0.1186, 0.3944, 0.4786], ["Hf", 0.3033, 0.8532, 0.4768], ["O", 0.8059, 0.533, 0.6435], ["Si", 0.0592, 0.987, 0.806], ["Si", 0.6103, 0.4112, 0.7372], ["Hf", 0.6729, 0.7558, 0.4427], ["O", 0.8359, 0.7684, 0.6031], ["O", 0.4131, 0.7188, 0.7161], ["O", 0.9662, 0.3849, 0.5381], ["Si", 0.7143, 0.6101, 0.2601], ["O", 0.5112, 0.4776, 0.7247], ["O", 0.8537, 0.7875, 0.7004], ["O", 0.1221, 0.6171, 0.475], ["O", 0.9057, 0.1134, 0.5669], ["O", 0.2485, 0.5062, 0.5449], ["O", 0.0512, 0.1278, 0.8012], ["O", 0.5294, 0.9026, 0.5739], ["O", 0.6253, 0.6879, 0.251], ["O", 0.6028, 0.6765, 0.6554], ["O", 0.2486, 0.6718, 0.7991], ["O", 0.3921, 0.2373, 0.5642], ["O", 0.6897, 0.8433, 0.5102], ["O", 0.7974, 0.2101, 0.6455], ["Hf", 0.8795, 0.4312, 0.6811], ["Si", 0.6007, 0.9206, 0.5179], ["Si", 0.7607, 0.9806, 0.3476], ["O", 0.8763, 0.7085, 0.2863], ["O", 0.5978, 0.9966, 0.6955], ["Hf", 0.9796, 0.2535, 0.7749], ["O", 0.3799, 0.9655, 0.8759], ["O", 0.6102, 0.1418, 0.4123], ["O", 0.7059, 0.5226, 0.5559], ["O", 0.2829, 0.7167, 0.6284], ["Si", 0.836, 0.6227, 0.5921], ["Si", 0.5511, 0.3683, 0.8532], ["H", 0.6992, 0.5278, 0.1813], ["H", 0.3782, 0.814, 0.2003], ["H", 0.9474, 0.7687, 0.2626], ["H", 0.6773, 0.174, 0.3116], ["H", 0.1331, 0.6761, 0.9138], ["H", 0.7857, 0.168, 0.8598], ["H", 0.5704, 0.5861, 0.8546], ["H", 0.5023, 0.7017, 0.9119]]}, "structure_after_r2scan": {"lattice_angstrom": [[10.97, 0.0, 0.0], [-5.485, 9.5, 0.0], [0.0, 0.0, 26.664]], "sites_fractional": [["W", 0.1429, 0.6168, 0.0463], ["S", 0.8091, 0.2828, 0.9868], ["S", 0.8096, 0.2842, 0.1048], ["W", 0.3096, 0.9507, 0.0463], ["S", 0.9768, 0.6174, 0.9869], ["S", 0.9755, 0.6167, 0.1046], ["W", 0.1425, 0.1168, 0.0459], ["S", 0.8091, 0.7836, 0.987], ["S", 0.8101, 0.7842, 0.105], ["W", 0.3085, 0.4494, 0.0465], ["S", 0.9757, 0.1167, 0.987], ["S", 0.976, 0.117, 0.1049], ["W", 0.4766, 0.7841, 0.047], ["S", 0.143, 0.4502, 0.9873], ["S", 0.142, 0.4499, 0.1052], ["W", 0.4747, 0.2827, 0.0458], ["S", 0.1434, 0.9505, 0.9871], ["S", 0.1421, 0.9501, 0.1049], ["W", 0.6433, 0.6174, 0.0463], ["S", 0.3086, 0.2837, 0.9871], ["S", 0.3086, 0.2826, 0.1051], ["W", 0.8094, 0.9503, 0.0461], ["S", 0.4757, 0.6165, 0.9885], ["S", 0.4762, 0.6164, 0.1055], ["W", 0.6427, 0.1171, 0.0462], ["S", 0.3112, 0.7848, 0.9882], ["S", 0.309, 0.7838, 0.1053], ["W", 0.8095, 0.4499, 0.0455], ["S", 0.4761, 0.1167, 0.9873], ["S", 0.4761, 0.1172, 0.1051], ["W", 0.976, 0.7838, 0.0458], ["S", 0.6417, 0.4502, 0.9872], ["S", 0.6419, 0.4485, 0.1039], ["W", 0.9759, 0.2835, 0.046], ["S", 0.6423, 0.9501, 0.9875], ["S", 0.6436, 0.9511, 0.1054], ["Si", 0.2428, 0.0387, 0.3876], ["Si", 0.0583, 0.1366, 0.5552], ["Si", 0.48, 0.8884, 0.7301], ["Si", 0.3044, 0.0281, 0.7378], ["O", 0.984, 0.1715, 0.4535], ["O", 0.7075, 0.1025, 0.5051], ["O", 0.5732, 0.3459, 0.7929], ["O", 0.8359, 0.1643, 0.3522], ["Hf", 0.2202, 0.6002, 0.6977], ["Hf", 0.1275, 0.5976, 0.5736], ["Hf", 0.9461, 0.7346, 0.7492], ["O", 0.4963, 0.6964, 0.4115], ["O", 0.3443, 0.1483, 0.6971], ["Si", 0.7727, 0.8066, 0.6522], ["O", 0.5999, 0.1932, 0.3135], ["O", 0.6419, 0.3886, 0.3829], ["O", 0.6121, 0.2271, 0.5754], ["Si", 0.3783, 0.8747, 0.5973], ["Si", 0.4823, 0.5336, 0.6701], ["O", 0.6264, 0.5821, 0.4715], ["O", 0.1272, 0.9573, 0.3444], ["O", 0.1511, 0.1924, 0.6071], ["O", 0.5018, 0.4823, 0.8637], ["Si", 0.4965, 0.2105, 0.53], ["O", 0.8617, 0.9291, 0.3342], ["O", 0.0254, 0.4274, 0.8318], ["O", 0.9175, 0.8894, 0.4324], ["O", 0.3245, 0.5028, 0.6542], ["O", 0.8523, 0.3433, 0.7481], ["O", 0.1702, 0.2784, 0.5219], ["Si", 0.6939, 0.4987, 0.4965], ["O", 0.1712, 0.0102, 0.8522], ["O", 0.0563, 0.4875, 0.6395], ["O", 0.7769, 0.5347, 0.7518], ["O", 0.0451, 0.6331, 0.714], ["Si", 0.0281, 0.0461, 0.4569], ["O", 0.4482, 0.4598, 0.3705], ["Si", 0.9758, 0.5626, 0.4408], ["O", 0.6307, 0.4974, 0.2988], ["O", 0.6199, 0.9231, 0.3164], ["O", 0.7555, 0.5806, 0.2077], ["O", 0.7792, 0.9563, 0.647], ["O", 0.8474, 0.5421, 0.4757], ["O", 0.4746, 0.4117, 0.6321], ["Hf", 0.4888, 0.752, 0.2832], ["O", 0.392, 0.7889, 0.2302], ["O", 0.0401, 0.0135, 0.5167], ["O", 0.3917, 0.0128, 0.622], ["O", 0.3399, 0.9064, 0.7219], ["Si", 0.561, 0.2203, 0.3696], ["O", 0.9826, 0.6238, 0.8162], ["O", 0.2638, 0.809, 0.551], ["Hf", 0.809, 0.2272, 0.5665], ["O", 0.1917, 0.6673, 0.8831], ["O", 0.2469, 0.4707, 0.4215], ["O", 0.4789, 0.8637, 0.4771], ["O", 0.5269, 0.9131, 0.7884], ["O", 0.4279, 0.2229, 0.8755], ["Hf", 0.8225, 0.4079, 0.8146], ["O", 0.8769, 0.1197, 0.7239], ["O", 0.3516, 0.6104, 0.3297], ["O", 0.797, 0.2063, 0.826], ["O", 0.2601, 0.9171, 0.4148], ["O", 0.7201, 0.6635, 0.3771], ["O", 0.924, 0.8439, 0.8062], ["O", 0.5882, 0.3306, 0.4897], ["Si", 0.6088, 0.5029, 0.3592], ["Si", 0.112, 0.5969, 0.8289], ["Si", 0.7682, 0.0762, 0.6788], ["O", 0.3815, 0.0854, 0.7913], ["O", 0.9897, 0.6622, 0.5703], ["O", 0.1299, 0.4186, 0.735], ["O", 0.1768, 0.1035, 0.4281], ["Hf", 0.4067, 0.8134, 0.8441], ["Si", 0.3792, 0.5574, 0.3837], ["O", 0.5142, 0.7439, 0.8792], ["Hf", 0.9369, 0.8064, 0.3627], ["O", 0.7253, 0.964, 0.4096], ["O", 0.6246, 0.3238, 0.6935], ["O", 0.3933, 0.1621, 0.369], ["Si", 0.3395, 0.0687, 0.8501], ["O", 0.135, 0.9521, 0.7539], ["O", 0.7067, 0.4088, 0.8728], ["Hf", 0.3024, 0.3782, 0.585], ["O", 0.9828, 0.6579, 0.3938], ["Hf", 0.8012, 0.1774, 0.4252], ["O", 0.9496, 0.3976, 0.4341], ["Hf", 0.474, 0.2179, 0.6372], ["O", 0.4041, 0.0592, 0.5054], ["Hf", 0.1223, 0.407, 0.4792], ["Hf", 0.3054, 0.8636, 0.4777], ["O", 0.8112, 0.5415, 0.6433], ["Si", 0.0655, 0.9938, 0.806], ["Si", 0.6122, 0.4199, 0.7375], ["Hf", 0.6796, 0.7682, 0.4429], ["O", 0.8441, 0.7795, 0.6036], ["O", 0.4247, 0.7269, 0.7156], ["O", 0.97, 0.3955, 0.5392], ["Si", 0.7124, 0.6237, 0.2599], ["O", 0.5163, 0.4901, 0.725], ["O", 0.8544, 0.7949, 0.701], ["O", 0.1263, 0.6283, 0.4744], ["O", 0.9098, 0.1237, 0.5668], ["O", 0.2533, 0.5192, 0.5453], ["O", 0.0596, 0.1358, 0.8007], ["O", 0.5345, 0.914, 0.5745], ["O", 0.6241, 0.7031, 0.2533], ["O", 0.6074, 0.6849, 0.6536], ["O", 0.2512, 0.6767, 0.7951], ["O", 0.397, 0.2506, 0.5643], ["O", 0.6922, 0.8529, 0.5105], ["O", 0.8032, 0.2197, 0.6453], ["Hf", 0.8846, 0.4407, 0.6818], ["Si", 0.6038, 0.931, 0.5181], ["Si", 0.7649, 0.9933, 0.3487], ["O", 0.8763, 0.7202, 0.2849], ["O", 0.6046, 0.008, 0.6961], ["Hf", 0.9864, 0.2604, 0.7744], ["O", 0.3792, 0.9603, 0.8759], ["O", 0.6167, 0.1573, 0.4124], ["O", 0.7116, 0.5343, 0.5559], ["O", 0.2883, 0.7289, 0.6301], ["Si", 0.8423, 0.633, 0.5922], ["Si", 0.5521, 0.37, 0.8534], ["H", 0.6836, 0.5197, 0.1845], ["H", 0.3894, 0.8687, 0.2169], ["H", 0.9498, 0.7668, 0.2603], ["H", 0.6869, 0.191, 0.3121], ["H", 0.1462, 0.6871, 0.9103], ["H", 0.7953, 0.172, 0.8594], ["H", 0.553, 0.5816, 0.8561], ["H", 0.5, 0.6951, 0.9107]]}, "definitions": "The barrier for holes is the channel's valence edge less the insulator's, and that for electrons is the insulator's conduction edge less the channel's. By our own rule, the glass's valence edge passes over one filled level for every 20 anions, which in oxides usually puts it 0.2 to 0.7 eV under the highest, and with nitrogen can put it further. Its conduction edge passes over up to as many empty levels that are spread over fewer than ten atoms.", "run_times": ["r²SCAN and HSE06 on the channel in our DFT code, 2 runs (3 to 12 atoms): 22 to 28 s each on 16 vCPUs (AMD EPYC, Intel Xeon).", "melt, quench and vibrations of the glass with PET-MAD, 6 runs (105 atoms): 2,410 to 2,754 s each on 4 vCPUs (AMD EPYC).", "r²SCAN relaxation of the glass in our DFT code, 6 runs (105 atoms): 123 to 707 s each on 16 vCPUs (AMD EPYC, Intel Xeon).", "levels of the glass in our DFT code, once with HSE06 and twice with dielectric-dependent PBE0, 6 runs (105 atoms): 325 to 522 s each on 16 vCPUs (AMD EPYC).", "melt and quench of the film with PET-MAD, 16 runs (132 atoms): 745 to 2,670 s each on 4 vCPUs (AMD EPYC, Intel Xeon).", "relaxation of the sheet on the film with PET-MAD and D3, 16 runs (168 atoms): 366 to 956 s each on 4 vCPUs (AMD EPYC, Intel Xeon).", "r²SCAN+rVV10 relaxation of the stack in our DFT code, 16 runs (168 atoms): 78 to 329 s each on 16 vCPUs (AMD EPYC, Intel Xeon)."]}